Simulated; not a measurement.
{"formula": "CuPtIrS4", "space_group": "Imma", "property": "Bader charges", "method": {"name": "r²SCAN, with Bader's analysis of the density", "program": "our DFT code", "known_error": "In our tests on over 100 crystals, our DFT code's and VASP's mean charges of an element differed by 0.01 e in the median, and by about 0.3 e at most, in perchlorates, where our DFT code's match a calculation with all the electrons."}, "notes": ["A Bader charge is not an oxidation state: in a salt it's usually smaller, and in an alloy it also counts how the atoms share the space.", "Our own script averages the atoms' charges, and gives any maximum of the density on a bond between two like atoms of a non-metal or metalloid to those atoms.", "The values leave out spin–orbit coupling.", "The remaining notes are on the crystal's structure and ground state.", "r²SCAN puts Cu's and Ag's filled d levels too high, so such a compound's gap is typically 0.6 to 1.1 eV too narrow, and can close."], "structure": {"cell": {"a": 7.013, "b": 7.018, "c": 9.905}, "sites": [["Cu", "4e", 0, 0.25, 0.6224], ["Pt", "4c", 0.25, 0.25, 0.25], ["Ir", "4a", 0, 0, 0], ["S", "8h", 0, 0.0183, 0.2387], ["S", "8i", 0.2273, 0.25, 0.0086]], "relaxed_in": "r²SCAN", "starting_structure": "a calculated one from the Alexandria database"}, "values": {"mean_charges_e": {"Cu": 0.57, "Pt": 0.54, "Ir": 0.63, "S": -0.44}, "mean_basin_volumes_Å3": {"Cu": 14.7, "Pt": 15.6, "Ir": 15.3, "S": 19.1}}, "ground_state": {"method": "r²SCAN", "program": "our DFT code", "energy_above_hull_meV_per_atom": 0, "magnetic_order": "none"}, "run_times": {"this_property": ["Our DFT code, r²SCAN single point with Bader charges (14 atoms, 180 k-points): 29 s on 4 vCPUs (AMD EPYC)."]}}